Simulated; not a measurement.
{"formula": "Cs2NpCl4F2", "space_group": "I4/mmm", "property": "Mössbauer parameters", "of": {"nucleus": "237Np"}, "method": {"name": "r²SCAN", "program": "dft", "known_error": "In our tests its isomer shifts missed 6 measured ones by 6 mm/s on average, of a range of 92."}, "notes": ["The parameters are for atoms at rest. They are calculated with harder PAW data than usual. Velocities are for the γ ray of 59.54 keV. They are calculated without the U, on the structure and in the magnetic order that r²SCAN+U gave. The coupling is eQVzz, for the ground level's tabulated quadrupole moment Q of +3886 mb (Stone, IAEA, INDC(NDS)-0833, 2021).", "The isomer shift is against NpAl₂, from the density at the nucleus by a straight line that is fitted to the measured shifts of 6 sites. So few sites, of which only one is in a metal, make the known error itself unsure. The one of Np(VI) was missed by 16 mm/s when it was left out of the fit. We haven't compared this nucleus's calculated couplings with measured ones.", "Spin–orbit coupling is left out, which can move the gradients at and beside Np. In our tests it moved some heavy elements' by next to nothing, and Bi's in Bi₂Se₃ by over half.", "The gradients are those of the magnetic state, whose order, uneven filling of the orbitals or slight distortion can give a site a gradient or an asymmetry that the structure's symmetry forbids.", "The remaining notes are on the crystal's structure and ground state.", "The ground state's moments on neptunium are the spins alone, without the orbital moments that spin–orbit coupling brings. The real moments on neptunium, and their order, may be quite different, or they may vanish.", "With spin–orbit coupling a gap in r²SCAN+U is usually too narrow, so it needn't be nearer the real one than the gap without.", "r²SCAN+U can choose the wrong magnetic order, or give one to a crystal that really has none."], "caution": "The crystal's structure or ground state is in some doubt; see the notes after the results.", "structure": {"cell": {"a": 7.624, "c": 9.949}, "sites": [["Cs", "4d", 0, 0.5, 0.25], ["Np", "2a", 0, 0, 0], ["Cl", "8h", 0.2463, 0.2463, 0], ["F", "4e", 0, 0, 0.2096]], "relaxed_in": "r²SCAN+U (U = 1 eV on Np)", "starting_structure": "a calculated one, made by putting other elements into a structure from the Materials Project or the Crystallography Open Database and relaxing it with the learned potential PET-OMat"}, "values": {"sites": {"Np": {"isomer_shift_mm_per_s": -7, "quadrupole_coupling_mm_per_s": null}}}, "ground_state": {"method": "r²SCAN+U", "program": "dft", "energy_above_hull_meV_per_atom": 38, "magnetic_order": "ferromagnetic", "kind_of_order_is_decided_in_this_method": false}, "notes_on_the_results": {"notes": ["At Np the calculation gives a quadrupole coupling eQVzz of −67.31 mm/s, from Vzz = −34.4 along c (towards a neighbouring F) and η = 0, with Vzz in 10²¹ V/m².", "No quadrupole coupling is given as a value, since the f shell may be partly filled, and this calculation can't be relied on for which of its orbitals are filled.", "No hyperfine field is given, since at Np it usually comes mostly from the 5f electrons' orbital moment, which needs spin–orbit coupling.", "The remaining notes are on the crystal's structure and ground state.", "The magnetic order is undecided, since the lowest states are too close to rank with confidence. The spins lie 7.3 Å or more apart and hardly couple, so they would be paramagnetic at all but the lowest temperatures.", "The electrons with a U may settle in several states, and this is the lowest that a search found in this cell."]}, "run_times": {"this_property": ["r²SCAN single point, 2 runs (9 atoms, spin-polarised): 29 s (3×3×3 k-mesh) and 59 s (5×5×5 k-mesh) on 4 vCPUs (Intel Xeon).", "r²SCAN single point with electric field gradients (9 atoms, 5×5×5 k-mesh, spin-polarised, 800 eV cutoff): 2.5 min on 4 vCPUs (Intel Xeon).", "Together these used 16 vCPU-minutes."]}}